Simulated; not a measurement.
{"formula": "Ag2TiF7", "space_group": "C2/c", "property": "electric field gradients and quadrupole couplings", "method": {"name": "r²SCAN", "program": "dft", "known_error": "In our tests on 74 crystals, none a known magnet or with a U, 83 quadrupole couplings lay typically 10% from the measured ones, but small ones can be far off, and in four salts with nearly degenerate d orbitals Fe's Mössbauer splittings were mostly 1.6 to 3 times too large."}, "notes": ["The gradients are for atoms at rest. Vzz is the tensor's principal value of largest size. A coupling is the size of eQVzz/h, for the isotope's tabulated quadrupole moment Q (Stone, IAEA, INDC(NDS)-0833, 2021). A site's number counts its element's sites in the structure's order.", "The gradients are those of the magnetic state, whose order, uneven filling of the orbitals or slight distortion can give a site a gradient or an asymmetry that the structure's symmetry forbids. Where it makes a site's atoms differ, the largest is given. An NQR line leaves out the hyperfine field of that order, which would split it.", "The remaining notes are on the crystal's structure and ground state.", "r²SCAN can choose the wrong magnetic order, or give one to a crystal that really has none."], "caution": "Some of these results are doubtful; see the notes after them.", "structure": {"cell": {"a": 11.533, "b": 6.445, "c": 9.754, "beta": 134.93}, "sites": [["Ag", "8f", 0.1551, 0.1816, 0.2146], ["Ti", "4e", 0, 0.6255, 0.25], ["F", "4e", 0, 0.2785, 0.25], ["F", "8f", 0.1224, 0.4496, 1.0074], ["F", "8f", 0.0481, 0.1473, 0.672], ["F", "8f", 0.2034, 0.467, 0.8342]], "relaxed_in": "r²SCAN", "starting_structure": "a calculated one from the Alexandria database"}, "values": {"sites": {"Ag": {"Vzz_1e21_V_per_m2": 6.92, "asymmetry": 0.32}, "Ti": {"Vzz_1e21_V_per_m2": -5.48, "asymmetry": 0.32, "Vzz_axis": "at 31° to its shortest bond (to F)", "isotope": "49Ti", "quadrupole_coupling_size_MHz": 32.7, "highest_NQR_line_MHz": 6.93}, "F1": {"Vzz_1e21_V_per_m2": 13.8, "asymmetry": 0.8}, "F2": {"Vzz_1e21_V_per_m2": 7.69, "asymmetry": 0.28}, "F3": {"Vzz_1e21_V_per_m2": 10.4, "asymmetry": 0.27}, "F4": {"Vzz_1e21_V_per_m2": 8.17, "asymmetry": 0.73}}}, "ground_state": {"method": "r²SCAN", "program": "dft", "energy_above_hull_meV_per_atom": 33, "magnetic_order": "antiferromagnetic", "kind_of_order_is_decided_in_this_method": false}, "notes_on_the_results": {"notes": ["Where the asymmetry is near 1, Vzz's sign and axis say little.", "The remaining notes are on the crystal's structure and ground state.", "The crystal's relaxation moved far from the starting structure.", "The magnetic order is undecided, since the lowest states are too close to rank with confidence.", "The gap depends on the order: in r²SCAN and on the same k-points, another state, with a net moment of 1.0 μB per formula unit, has a gap that is 0.11 eV narrower.", "Without a U, the gap in r²SCAN of a compound with moments on an open d shell can be several times too narrow."]}, "run_times": {"this_property": ["r²SCAN single point with electric field gradients (20 atoms, 180 k-points, spin-polarised): 58 s on 16 vCPUs (AMD EPYC)."]}}